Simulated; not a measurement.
{"formula": "Ca2NiWO6", "space_group": "P2_1/c", "property": "altermagnetism and spin splitting", "method": {"name": "r²SCAN+U (U = 2.4 eV on Ni and 3 eV on W)", "program": "dft", "known_error": "Its classing of a given order agreed with a second analysis for all 137 antiferromagnets in our tests, so it is as sure as the calculated order and structure."}, "notes": ["The values leave out spin–orbit coupling.", "The remaining notes are on the crystal's structure and ground state.", "In our tests on oxides of divalent Mn or Ni, the gap in r²SCAN with a U was mostly too narrow, by up to 1.8 eV.", "r²SCAN+U can choose the wrong magnetic order, or give one to a crystal that really has none."], "structure": {"cell": {"a": 5.388, "b": 5.553, "c": 9.351, "beta": 124.8}, "sites": [["Ca", "4e", 0.2348, 0.0535, 0.7476], ["Ni", "2a", 0, 0, 0], ["W", "2d", 0.5, 0, 0.5], ["O", "4e", 0.1682, 0.1942, 0.4559], ["O", "4e", 0.2598, 0.7156, 0.4504], ["O", "4e", 0.3498, 0.0279, 0.2591]], "relaxed_in": "r²SCAN+U (U = 2.4 eV on Ni and 3 eV on W)", "starting_structure": "a measured one from the Crystallography Open Database"}, "values": {"is_altermagnet": false, "largest_spin_moment_within_a_sphere_μB": 1.71, "best_other_order_less_best_altermagnet_meV_per_magnetic_atom": -8.9}, "measured": ["Measured: ordered moment 1.94 μB (for Ni, at 10 K, by neutron diffraction, on a powder).", "Measured: ordered moment 1.94 μB (for Ni, 10 K, neutron powder diffraction)."], "ground_state": {"method": "r²SCAN+U", "program": "dft", "energy_above_hull_meV_per_atom": 0, "magnetic_order": "antiferromagnetic"}, "notes_on_the_results": {"notes": ["In the calculated order, spins are opposed in all of the Ni–Ni pairs at 5.39 Å and in all at 5.44 Å. The real crystal's pattern can be another.", "It isn't an altermagnet, since a translation takes one spin's atoms to the other's, which makes the two spins' bands the same at every k-point. Of the orders that were searched, the best altermagnet lies 8.9 meV per Ni higher. That compares the best order of each sort on the structure and k-points of the search's rougher runs, and so leaves out what each gains by relaxing."]}}